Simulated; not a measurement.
{"formula": "Ag6CdTe4", "space_group": "I-42m", "property": "orbital make-up of the electronic states", "method": {"name": "r²SCAN+rVV10, with Löwdin's projections of the states", "program": "our DFT code", "known_error": "In our tests on 61 crystals, our DFT code and VASP agreed within 0.05 eV on a centre and 1 point on a share nine times in ten, but another choice of orbitals often changes a share by 10 to 60% of itself, and typically moves a centre by 0.1 eV, or by 0.3 for an early metal's d and 0.7 for a metal's p."}, "notes": ["Our DFT code projects the states on free atoms' orbitals, made orthogonal by Löwdin's method, and our own script averages over energy, so counts and shares are approximate.", "A shell's centre is the mean energy of the middle 80% of its filled states, over all its element's atoms, and its marks are the means around their 10% and 90% points. Its count includes its share of the bonds, so a formally empty shell has one too.", "In our tests against measurement (in arXiv:1505.05245 and arXiv:2007.11150), r²SCAN put the d states of Zn and Cd 1.6 to 3.2 eV too high.", "Energies are from the Fermi level, and states are counted down to −12 eV, or −17 for Cd 4d, Te 5s and Te 5p. A shell may have gaps between its marks, so its centre is a mean and needn't be a level. Weight in a distant band can pull a mark far out, and the centre too.", "Densities of states are of both spins, and are converged to about 5%, except beside narrow peaks and in dips. Those at the Fermi level are averaged over about 0.1 eV, so beside a steep edge they take in its tail.", "The rest of the states lies in shells that aren't named, such as most elements' outer s, or in no orbital, as between the atoms. Most metals' empty p shells aren't projected on, so their neighbours' counts and shares take in part of that weight.", "These states are calculated without spin–orbit coupling, which would split Te 5p.", "The remaining notes are on the crystal's structure and ground state.", "r²SCAN+rVV10 puts Cu's and Ag's filled d levels too high, so such a compound's gap is typically 0.6 to 1.1 eV too narrow, and can close."], "values": {"filled_shells": {"Ag 4d": {"electrons_per_atom": 9.9, "centre_eV": -4.6, "lower_mark_eV": -5.7, "upper_mark_eV": -3.3}, "Cd 4d": {"electrons_per_atom": 10.0, "centre_eV": -9.17, "lower_mark_eV": -9.2, "upper_mark_eV": -9.1}, "Te 5s": {"electrons_per_atom": 1.9, "centre_eV": -11.57, "lower_mark_eV": -12.1, "upper_mark_eV": -6.9}, "Te 5p": {"electrons_per_atom": 4.8, "centre_eV": -2.97, "lower_mark_eV": -5.8, "upper_mark_eV": -0.8}}, "states_at_the_fermi_level_per_eV_per_atom": 0.007, "mean_states_per_eV_per_atom_in_ranges_from_the_fermi_level": {"−1.5 to 0 eV": 0.45, "−0.3 to 0 eV": 0.067, "0 to 0.3 eV": 0.003, "0 to 1.5 eV": 0.13}, "shares_at_the_fermi_level_percent": {"Te 5p": 80, "Ag 4d": 16, "Cd 4d": 1, "Te 5s": 1, "the rest": 3}, "states_at_the_fermi_level_per_eV_per_atom_of_its_element": {"Ag 4d": 0.002, "Cd 4d": 0.0, "Te 5s": 0.0, "Te 5p": 0.015}}, "structure": {"cell": {"a": 6.979, "c": 10.932}, "sites": [["Ag", "4c", 0, 0.5, 0], ["Ag", "8i", 0.1463, 0.1463, 0.3953], ["Cd", "2a", 0, 0, 0], ["Te", "8i", 0.241, 0.241, 0.1486]], "relaxed_in": "r²SCAN+rVV10", "starting_structure": "a calculated one from the Alexandria database"}, "ground_state": {"method": "r²SCAN+rVV10", "program": "our DFT code", "energy_above_hull_meV_per_atom": 44, "magnetic_order": "none"}, "notes_on_the_results": {"notes": ["Within 1.5 eV of the Fermi level the density of states, per eV and atom and averaged over about 0.1 eV, is highest (0.76) at −1.25 eV. Within 1.5 eV of the Fermi level it is lowest (0.003) at +0.15 eV."]}, "run_times": {"this_property": ["Our DFT code, r²SCAN+rVV10 single point with density of states (11 atoms, 7×7×7 k-mesh, 12×12×12 k-mesh for the density of states): 72 s on 16 vCPUs (Intel Xeon)."]}}